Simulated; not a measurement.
{"formula": "Y8RhGe3Te4", "space_group": "R-3m", "property": "electric field gradients and quadrupole couplings", "method": {"name": "r²SCAN+rVV10", "program": "dft", "known_error": "In our tests on 74 crystals, 83 quadrupole couplings of various elements lay typically 10% from the measured ones, and within 25% four times in five, though small ones can be far off."}, "notes": ["The gradients are for atoms at rest. Vzz is the tensor's principal value of largest size. A coupling is the size of eQVzz/h, for the isotope's tabulated quadrupole moment Q (Stone, IAEA, INDC(NDS)-0833, 2021). A site's number counts its element's sites in the structure's order.", "Spin–orbit coupling is left out, which can move the gradients at and beside Te. In our tests it moved some heavy elements' by next to nothing, and Bi's in Bi₂Se₃ by over half."], "caution": "Some of these results are doubtful; see the notes after them.", "values": {"sites": {"Y1": {"Vzz_1e21_V_per_m2": 0.37, "asymmetry": 0.0}, "Y2": {"Vzz_1e21_V_per_m2": 3.08, "asymmetry": 0.23}, "Rh": {"Vzz_1e21_V_per_m2": null}, "Ge": {"Vzz_1e21_V_per_m2": -1.2, "asymmetry": 0.7, "Vzz_axis": "at 61° to its shortest bond (to Y)", "isotope": "73Ge", "quadrupole_coupling_size_MHz": 5.7, "highest_NQR_line_MHz": 0.912}, "Te1": {"Vzz_1e21_V_per_m2": 1.21, "asymmetry": 0.0}, "Te2": {"Vzz_1e21_V_per_m2": 3.39, "asymmetry": 0.26}}}, "structure": {"cell": {"a": 8.399, "c": 21.259}, "sites": [["Y", "6c", 0, 0, 0.2596], ["Y", "18h", 0.165, 0.835, 0.0717], ["Rh", "3a", 0, 0, 0], ["Ge", "9e", 0.5, 0, 0], ["Te", "3b", 0, 0, 0.5], ["Te", "9d", 0.5, 0, 0.5]], "relaxed_in": "r²SCAN+rVV10", "starting_structure": "a calculated one from the Alexandria database"}, "ground_state": {"method": "r²SCAN+rVV10", "program": "dft", "energy_above_hull_meV_per_atom": 61, "magnetic_order": "none"}, "notes_on_the_results": {"notes": ["In 10²¹ V/m², Vzz comes out as −0.54 (asymmetry 0.00) at Rh. That isn't given as a value, since it changes much with the k-points.", "By Löwdin's projections, Ge's p orbital along the axis of Vzz holds 1.15 electrons, and the two across it 1.16 each on average. These counts move charge from anions to cations, so they compare only between sites with like neighbours, and to about 0.03 electron. In our tests an imbalance of under 0.2 electron followed the gradient poorly.", "At Y1, Y2, Te1 and Te2, a coarser mesh of k-points may change the gradient by up to a quarter, or by 0.04 × 10²¹ V/m² where it is small."]}, "run_times": {"this_property": ["r²SCAN+rVV10 single point with electric field gradients, 2 runs (16 atoms): 17 s (448 k-points) and 20 s (6×6×6 k-mesh) on 16 vCPUs.", "r²SCAN+rVV10 single point (16 atoms, 8×8×8 k-mesh): 24 s on 16 vCPUs (AMD EPYC).", "Together these used 16 vCPU-minutes."]}}